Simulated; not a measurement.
{"formula": "Na2Ta2(P2O7)3", "space_group": "P6_3/m", "property": "effective masses", "method": {"name": "r²SCAN without spin–orbit coupling or phonons, as the bare bands' conductivity masses, averaged over each edge's carriers at 300 K", "program": "The DFT code and BoltzTraP2 26.3.1", "known_error": "We have no test on bands as narrow as its holes', whose masses depend strongly on the functional, and whose real carriers often hop as small polarons, while in our tests the electrons' masses of 12 semiconductors were 8% off HSE06's."}, "notes": ["A carrier's mass is the harmonic mean over directions.", "The distance to the next band is the least at one k-point, among the states within 0.1 eV of the edge.", "Spin–orbit coupling on its heavy atoms can change the masses markedly.", "The remaining notes are on the crystal's structure and ground state.", "In a wide-gap oxide of Ti, V, Nb, Ta, Mo or W, the gap in r²SCAN is typically 0 to 15% below the measured edge of absorption, by our tests."], "values": {"electron_mass_mₑ": 2.1, "electron_masses_by_direction_mₑ": {"in the ab plane": 1.8, "along c": 3.0}, "electron_density_of_states_mass_mₑ": 1.9, "effective_density_of_conduction_states_at_300_K_per_cm3": 6.8e+19, "conduction_bottom_at": "Γ", "distance_to_the_next_conduction_band_eV": 0.0, "hole_mass_mₑ": 6.2, "hole_masses_by_direction_mₑ": {"in the ab plane": 4.4, "along c": 31}, "hole_density_of_states_mass_mₑ": 6.0, "effective_density_of_valence_states_at_300_K_per_cm3": 3.7e+20, "valence_top_at": "Γ", "distance_to_the_next_valence_band_eV": 0.0}, "structure": {"cell": {"a": 9.087, "c": 12.668}, "sites": [["Na", "2a", 0, 0, 0.25], ["Na", "2b", 0, 0, 0], ["Ta", "4f", "1/3", "2/3", 0.0247], ["P", "12i", 0.0211, 0.3593, 0.6346], ["O", "6h", 0.442, 0.3805, 0.25], ["O", "12i", 0.0423, 0.2098, 0.6266], ["O", "12i", 0.1428, 0.5111, 0.5657], ["O", "12i", 0.1623, 0.6785, 0.1122]], "relaxed_in": "r²SCAN", "starting_structure": "a calculated one from the Materials Project"}, "ground_state": {"method": "r²SCAN", "program": "dft", "energy_above_hull_meV_per_atom": 0, "magnetic_order": "none"}, "run_times": {"this_property": ["r²SCAN single point with band energies, 5 runs (62 atoms, 18 k-points): from 12 s (bands at 12 k-points) to 2.5 min (bands at 320 k-points) on 16 vCPUs (AMD EPYC), summing to 6.3 min.", "BoltzTraP2, band interpolation and Boltzmann transport (62 atoms, 22 bands, 90 irreducible k-points): 6 s on 4 vCPUs (AMD EPYC).", "Together these used 1.7 vCPU-hours."]}}